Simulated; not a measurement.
{"formula": "C8H12CdN6O4S2", "space_group": "P2_1/c", "property": "refractive index and optical absorption", "method": {"name": "r²SCAN+rVV10 by independent particles, moved to HSE06's gap, without excitons, local fields, phonons or spin–orbit coupling", "program": "dft", "known_error": "In our tests on 54 crystals with direct gaps over 1.2 eV, it missed the refractive index measured below the gap by 3% on average, while Abbe numbers were about a quarter too high, and absorption near the edge was often only half the measured."}, "notes": ["Local fields would lower the index and the absorption most for light polarised perpendicular to its chains.", "Coordinates of k are in the reciprocal axes of the conventional cell.", "The remaining notes are on the crystal's structure and ground state.", "The gap in r²SCAN+rVV10 is typically 20 to 30% too narrow, by our tests."], "structure": {"cell": {"a": 8.294, "b": 6.966, "c": 13.965, "beta": 109.06}, "sites": [["Cd", "2a", 0, 0, 0], ["C", "4e", 0.3649, 0.21, 0.9895], ["C", "4e", 0.374, 0.6663, 0.9002], ["C", "4e", 0.3889, 0.7369, 0.5721], ["C", "4e", 0.465, 0.7424, 0.9951], ["O", "4e", 0.0621, 0.0945, 0.1709], ["O", "4e", 0.1708, 0.0531, 0.7433], ["N", "4e", 0.223, 0.1724, 0.9763], ["N", "4e", 0.3077, 0.6047, 0.8197], ["N", "4e", 0.4773, 0.6617, 0.6608], ["H", "4e", 0.0889, 0.2309, 0.1897], ["H", "4e", 0.0997, -0.0079, 0.7786], ["H", "4e", 0.155, 0.022, 0.2192], ["H", "4e", 0.1727, 0.537, 0.1898], ["H", "4e", 0.4195, 0.6491, 0.7143], ["H", "4e", 0.3971, 0.1219, 0.8199], ["S", "4e", 0.1823, 0.6844, 0.0488]], "relaxed_in": "r²SCAN+rVV10", "starting_structure": "a measured one from the Crystallography Open Database"}, "values": {"refractive_index_at_long_wavelengths": 1.79, "electronic_permittivity": 3.19, "refractive_index_at_589_nm": 1.84, "refractive_index_at_589_nm_by_polarisation": {"along b": 1.65, "nearly perpendicular to the ab plane": 1.87, "at 4° from a": 1.98}, "birefringence_at_long_wavelengths": 0.287, "birefringence_at_589_nm": 0.337, "abbe_number": 19, "onset_of_direct_absorption_at_1_per_μm_eV": 4.19, "onset_above_band_gap_eV": 0.17, "onset_of_direct_absorption_at_10_per_μm_eV": 4.3, "direct_absorption_at_589_nm_per_μm": 0, "efficiency_of_an_ideal_solar_cell_0.5_μm_thick_by_direct_absorption_percent": 0.0}, "ground_state": {"method": "r²SCAN+rVV10", "program": "dft", "energy_above_hull_meV_per_atom": 216, "magnetic_order": "none"}, "notes_on_the_results": {"notes": ["Every transition is moved up by 0.76 eV, which makes the least direct gap 4.02 eV, as in HSE06. That is also its band gap.", "The transition across r²SCAN+rVV10's least direct gap, at the zone-boundary point k = (0.5, 0, 0), is forbidden or nearly so: its Kane energy 2|p|²/m is under 0.01 eV. The first transition at that point whose mean Kane energy is 1 eV or more lies 0.25 eV higher.", "Some polarisation reaches 1 per μm at 4.15 eV, and at 4.34 eV all of them do, a spread of 0.20 eV. The first polarisation lies at 19° from a and the last at 44° from c, 84° apart.", "Up to 11 eV, the mean ε₂, smoothed by 0.1 eV, has 5 peaks, of which the lowest in energy and the most prominent are 3.8 at 4.5 eV, 2.6 at 6.1 eV, 3.6 at 8.2 eV and 2.8 at 9.8 eV.", "The onsets share the error of HSE06's gap. In our tests on crystals other than halides to which it gave 4 to 6 eV, HSE06 missed 14 measured band gaps by 0.4 eV on average, nearly always too narrow, and 28 edges of absorption by as much, either way."]}, "run_times": {"this_property": ["HSE06 single point with band energies (66 atoms, 8 k-points, bands at 4 k-points): 28 s on 32 vCPUs (AMD EPYC).", "r²SCAN+rVV10 single point with independent-particle optics (66 atoms, 24 k-points, 304 bands, k·p interpolation between the k-points): 56 s on 16 vCPUs (AMD EPYC).", "r²SCAN+rVV10 single point with independent-particle optics (66 atoms, 24 k-points, 1 k-point for the optics, 97 empty bands): 37 s on 16 vCPUs (AMD EPYC).", "Together these used 40 vCPU-minutes."]}}